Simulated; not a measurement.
{"formula": "Fe2Rh3Ir4", "space_group": "C2/m", "property": "relaxed structure and formation energy", "method": {"name": "r²SCAN", "program": "dft", "known_error": "On magnetic metals in our tests, it missed measured formation enthalpies by 0.08 eV per atom and volumes by 2% on average. Its competing phases and elements may have used any of our builds. Put on one zero, their energies agreed within 0.13 meV per atom in nine of ten, but about one magnetic run in fifty ended in another state."}, "notes": ["A learned potential took the relaxation's first steps, and DFT finished it. No distortion of lower symmetry was looked for, except any that an order of spins or orbitals brings, so the crystal may be unstable against one.", "The values with spin–orbit coupling rest on a further run, with no atom moved and the spins started along c. All the others leave it out.", "The hull is built from a list of measured and predicted phases of these elements, in the same method. Most of those were relaxed by a learned potential and then loosely by DFT, which in a few left the potential's cell as it was.", "In our tests the cohesive energies of 22 transition metals missed by 0.4 eV per atom on average, and a compound carries its elements' errors in proportion.", "The states at the Fermi level are averaged over about 0.1 eV.", "A label such as Rh1 counts that element's sites, in the structure's order.", "The formation energy is relative to ferromagnetic bcc Fe, fcc Rh and fcc Ir.", "Our list of phases has no other structure of this formula, so none was compared.", "r²SCAN puts the magnetic metals Cr, Fe and Co too low in energy beside many of their compounds, so one that has been made can seem unstable, most of all where that element is among its competing phases. In our tests, the formation energies of CoSb, Co₂P, Zr₂Co, HfCo₂, FeGe, FeSi and Cr₃Si lay about 0.1 to 0.2 eV per atom above measured ones, but those of Pt's alloys with Cr or Fe (CrPt₃, FePt, FePt₃ and Fe₃Pt) lay about as far below.", "r²SCAN can give a metal moments that are too large, or that the real one lacks, and can choose the wrong order."], "structure": {"cell": {"a": 14.116, "b": 2.71, "c": 7.177, "beta": 115.63}, "sites": [["Fe", "4i", 0.3381, 0, 0.9969], ["Rh", "2a", 0, 0, 0], ["Rh", "4i", 0.1531, 0, 0.6901], ["Ir", "4i", 0.183, 0, 0.3337], ["Ir", "4i", 0.4792, 0, 0.663]], "relaxed_in": "r²SCAN", "before_relaxation": {"source": "a calculated one from the Alexandria database", "space_group": "C2/m", "cell": {"a": 14.168, "b": 2.725, "c": 7.232, "beta": 115.54}, "sites": [["Fe", "4i", 0.3344, 0, 0.9968], ["Rh", "2a", 0, 0, 0], ["Rh", "4i", 0.1508, 0, 0.6827], ["Ir", "4i", 0.1839, 0, 0.3317], ["Ir", "4i", 0.4801, 0, 0.6651]]}}, "values": {"formation_energy_eV_per_atom": -0.072, "energy_above_hull_meV_per_atom": 46, "cohesive_energy_eV_per_atom": 6.09, "band_gap_eV": 0.0, "states_at_fermi_level_per_eV_per_atom": 0.91, "unenhanced_sommerfeld_coefficient_mJ_per_K2_per_mol_of_atoms": 2.15, "density_g_per_cm3": 15.95, "volume_Å3_per_atom": 13.76, "magnetic_order": "antiferromagnetic", "kind_of_order_is_decided_in_this_method": true, "net_moment_μB_per_formula_unit": 0.0, "formation_energy_with_spin_orbit_eV_per_atom": -0.08, "band_gap_with_spin_orbit_eV": 0.0, "states_at_fermi_level_with_spin_orbit_per_eV_per_atom": 0.9, "dimensions_of_bonding": 3, "is_polar": false, "nearest_neighbours_Å": {"Fe–Rh": 2.58, "Fe–Ir": 2.64, "Ir–Ir": 2.65}, "neighbours": {"Fe": "5 Rh (2 at 2.58, 1 at 2.59 and 2 at 2.65 Å), 3 Ir (2 at 2.64 and 1 at 2.68 Å) and 4 Fe (2 at 2.71 and 2 at 2.85 Å) [cuboctahedron]", "Rh1": "4 Fe at 2.65 Å, 6 Ir (2 at 2.66 and 4 at 2.68 Å) and 2 Rh at 2.71 Å [cuboctahedron]", "Rh2": "3 Fe (2 at 2.58 and 1 at 2.59 Å), 2 Rh at 2.71 Å and 7 Ir (2 at 2.74, 2 at 2.75 and 3 at 2.77 Å) [anticuboctahedron]", "Ir1": "2 Fe at 2.64 Å, 4 Rh (1 at 2.66, 2 at 2.75 and 1 at 2.77 Å) and 6 Ir (2 at 2.67, 2 at 2.68 and 2 at 2.71 Å) [anticuboctahedron]", "Ir2": "5 Ir (1 at 2.65, 2 at 2.67 and 2 at 2.71 Å), 6 Rh (2 at 2.68, 2 at 2.74 and 2 at 2.77 Å) and 1 Fe at 2.68 Å [anticuboctahedron]"}, "lowest_mixture_of_other_formulas": [{"formula": "RhIr2", "space_group": "Immm", "share_of_atoms": 0.407, "formation_energy_eV_per_atom": -0.027, "structure_is_from": "Alexandria"}, {"formula": "FeRh", "space_group": "Pm-3m", "share_of_atoms": 0.395, "formation_energy_eV_per_atom": -0.235, "structure_is_from": "the Materials Project"}, {"formula": "FeIr7", "space_group": "Fm-3m", "share_of_atoms": 0.198, "formation_energy_eV_per_atom": -0.071, "structure_is_from": "Alexandria"}], "energy_above_that_mixture_meV_per_atom": 46}, "run_times": {"relaxation_and_ground_state": ["The learned potential PET-OMat, first guess at the structure, which DFT may not use (9 atoms): 8 s on 4 vCPUs (Intel Xeon).", "r²SCAN single point, 2 runs (9 atoms): 13 s (80 k-points, spin-polarised) and 14 s (300 k-points, light settings) on 4 vCPUs (AMD EPYC).", "r²SCAN single point, 17 runs (spin-polarised): from 9 s (9 atoms, 300 k-points, light settings) to 55 s (18 atoms, 400 k-points) on 16 vCPUs, summing to 5.5 min.", "r²SCAN relaxation, 4 runs (spin-polarised): from 17 s (9 atoms, 320 k-points, 5 steps) to 70 s (18 atoms, 400 k-points, 4 steps) on 16 vCPUs (AMD EPYC), summing to 2.9 min.", "r²SCAN single point with band energies (18 atoms, 400 k-points, bands at 277 k-points, spin-polarised): 98 s on 16 vCPUs (AMD EPYC).", "r²SCAN single point with density of states (18 atoms, 90 k-points, 720-point k-mesh for the density of states, spin-polarised): 47 s on 16 vCPUs (AMD EPYC).", "r²SCAN+SOC single point with density of states (18 atoms, 90 k-points, 720-point k-mesh for the density of states): 2.9 min on 16 vCPUs (AMD EPYC).", "Together these used 3.7 vCPU-hours."]}}